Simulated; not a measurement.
{"formula": "Na2Cu2B12O21", "space_group": "C2/c", "property": "magnetic ground state among collinear orders", "method": {"name": "r²SCAN", "program": "dft", "known_error": "On insulators without a U in our tests, it told rightly whether a magnet has a net moment or is an antiferromagnet in 124 of 135, missed measured ordered moments by 0.4 μB on average, and gave an order to 9 of 22 that really have none. Its competing phases and elements may have used any of our builds. Put on one zero, their energies agreed within 0.13 meV per atom in nine of ten, but about one magnetic run in fifty ended in another state."}, "notes": ["The moments are spins alone, and a site's is that within a sphere whose radius is about 0.4 of its atom's shortest bond.", "A label such as O4 counts that element's sites, in the structure's order."], "caution": "Some of these results are doubtful; see the notes after them.", "structure": {"cell": {"a": 23.521, "b": 4.689, "c": 17.313, "beta": 125.22}, "sites": [["Na", "8f", 0.1356, 0.0921, 0.4901], ["Cu", "8f", 0.0484, 0.01, 0.1073], ["B", "8f", 0.0152, 0.4071, 0.8275], ["B", "8f", 0.0572, 0.4424, 0.9914], ["B", "8f", 0.0869, 0.114, 0.7973], ["B", "8f", 0.1616, 0.4267, 0.1534], ["B", "8f", 0.165, 0.239, 0.2934], ["B", "8f", 0.2474, 0.4139, 0.8161], ["O", "4e", 0, 0.4258, 0.25], ["O", "8f", 0.0305, 0.4226, 0.4067], ["O", "8f", 0.0367, 0.1752, 0.9956], ["O", "8f", 0.0489, 0.2043, 0.7047], ["O", "8f", 0.0739, 0.21, 0.8593], ["O", "8f", 0.1068, 0.416, 0.572], ["O", "8f", 0.1317, 0.2458, 0.1968], ["O", "8f", 0.1424, 0.0702, 0.3347], ["O", "8f", 0.1927, 0.2285, 0.1217], ["O", "8f", 0.2103, 0.3712, 0.7217], ["O", "8f", 0.2221, 0.4044, 0.3535]], "relaxed_in": "r²SCAN", "starting_structure": "a calculated one from the Materials Project"}, "values": {"magnetic_order": "antiferromagnetic", "kind_of_order_is_decided_in_this_method": true, "net_moment_μB_per_formula_unit": 0.0, "site_moments_μB": {"Cu": [0.7, -0.7], "O4": [0.04, -0.04], "O7": [0.04, -0.04]}, "list_of_orders": [{"order": "the ground state's order (spins opposed in all of the Cu–Cu pairs at 3.01 Å, all at 4.69 Å, none at 6.53 Å and half at 8.12 Å)", "energy_meV_per_magnetic_atom": -19.6}, {"order": "spins opposed in all of the Cu–Cu pairs at 3.01 Å, all at 4.69 Å, all at 6.53 Å and half at 8.12 Å", "energy_meV_per_magnetic_atom": -19.5}, {"order": "spins opposed in all of the Cu–Cu pairs at 3.01 Å, none at 4.69 Å, none at 6.53 Å and all at 8.12 Å", "energy_meV_per_magnetic_atom": -19.2}, {"order": "spins opposed in all of the Cu–Cu pairs at 3.01 Å, none at 4.69 Å, none at 6.53 Å and none at 8.12 Å", "energy_meV_per_magnetic_atom": -19.2}, {"order": "parallel spins", "energy_meV_per_magnetic_atom": 0}]}, "ground_state": {"method": "r²SCAN", "program": "dft", "energy_above_hull_meV_per_atom": 4}, "notes_on_the_results": {"notes": ["By their coarse meshes of k-points, the list's energies can be several meV off.", "Spins are opposed in all of the Cu–Cu pairs at 3.04 Å.", "This is the lowest state found from 14 collinear starts. The list's distances and energies, per Cu, are from rougher runs with fewer k-points, on the structure relaxed from parallel spins. With the two compared states relaxed and with the full k-points, this state lies 22 meV per Cu below parallel spins. The list leaves out further states, from −19.1 up.", "Without a U, the gap in r²SCAN of a compound with moments on an open d shell can be several times too narrow."]}}